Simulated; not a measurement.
{"formula": "CaTa2O6", "space_group": "Pnma", "property": "Seebeck coefficient against doping and temperature", "of": {"carriers": "electrons"}, "method": {"name": "Boltzmann equation at a constant relaxation time, on HSE06's bands with spin–orbit coupling, as our own script fitted them to its levels and r²SCAN's", "program": "The DFT code and BoltzTraP2 26.3.1", "known_error": "In our only tests with gaps over 1 eV in r²SCAN, on three oxides and TiCoSb, whose gaps reach 2.2 eV, it fell short of all 14 measured coefficients, typically by a third. Our checks add no k-points between the lines that a note describes, so a value can occasionally be off by several times what they show, above all where many bands cross near an edge, as in a supercell."}, "notes": ["Each mass is that of one parabolic band with as many electrons and the same conductivity or Seebeck coefficient.", "While one sign of carrier conducts, the coefficient depends on how the relaxation time changes with energy, and not on its length. The second set of values has scattering in proportion to the density of states, which in doped crystals missed measurements by more, nearly always falling short, and sometimes had the wrong sign.", "Doping only moves the Fermi level in the static crystal's bands, which is crude at 10²¹ per cm³. Phonon drag and polarons are left out, and whether the crystal can be so doped or so heated isn't calculated.", "The remaining notes are on the crystal's structure and ground state.", "In a wide-gap oxide of Ti, V, Nb, Ta, Mo or W, the gap in r²SCAN is typically 0 to 15% below the measured edge of absorption, by our tests."], "caution": "Some of these results are doubtful; see the notes after them.", "structure": {"cell": {"a": 11.095, "b": 7.505, "c": 5.362}, "sites": [["Ca", "4c", 0.0418, 0.25, 0.0417], ["Ta", "8d", 0.1412, 0.5056, 0.5378], ["O", "4c", 0.1448, 0.25, 0.4479], ["O", "4c", 0.378, 0.25, 0.1629], ["O", "8d", 0.024, 0.5406, 0.2711], ["O", "8d", 0.2123, 0.061, 0.8702]], "relaxed_in": "r²SCAN", "starting_structure": "a measured one from the Crystallography Open Database"}, "values": {"net_doping_per_cm3": [1e+18, 1e+19, 1e+20, 1e+21], "seebeck_coefficient_microvolt_per_K": {"300 K": [-586, -388, -201, -73], "600 K": [-688, -490, -296, -129], "900 K": [-744, -546, -349, -166]}, "seebeck_coefficient_with_scattering_by_density_of_states_microvolt_per_K": {"300 K": [-532, -335, -150, -21], "600 K": [-624, -426, -233, -86], "900 K": [-687, -489, -295, -130]}, "seebeck_coefficient_by_axis_microvolt_per_K": {"a": {"300 K": [-573, -375, -186, null], "600 K": [-644, -446, -249, -56], "900 K": [-682, -484, -286, -93]}, "b": {"300 K": [-595, -397, -211, -91], "600 K": [-710, -512, -318, -149], "900 K": [-765, -567, -370, -181]}, "c": {"300 K": [-572, -374, -184, -28], "600 K": [-644, -446, -249, -62], "900 K": [-684, -486, -288, -97]}}, "conductivity_over_relaxation_time_1e18_per_ohm_m_s": {"300 K": [0.018, 0.18, 1.8, 16], "600 K": [0.017, 0.16, 1.6, 15], "900 K": [0.015, 0.15, 1.5, 14]}, "conductivity_over_relaxation_time_by_axis_1e18_per_ohm_m_s": {"a": {"300 K": [0.018, 0.18, 1.7, 11], "600 K": [0.013, 0.13, 1.3, 7.9], "900 K": [0.0094, 0.094, 0.9, 6.1]}, "b": {"300 K": [0.032, 0.32, 3.2, 34], "600 K": [0.033, 0.33, 3.3, 34], "900 K": [0.034, 0.34, 3.4, 34]}, "c": {"300 K": [0.0042, 0.042, 0.4, 2.4], "600 K": [0.0031, 0.03, 0.29, 1.8], "900 K": [0.0022, 0.022, 0.21, 1.4]}}, "fermi_level_above_the_conduction_band_bottom_eV": {"300 K": [-0.11, -0.05, 0.02, 0.16], "600 K": [-0.28, -0.16, -0.04, 0.13], "900 K": [-0.48, -0.3, -0.11, 0.1]}, "conductivity_mass_in_electron_masses": {"300 K": [1.6, 1.6, 1.6, 1.8], "600 K": [1.7, 1.7, 1.7, 1.9], "900 K": [1.9, 1.9, 1.9, 2.0]}, "seebeck_mass_in_electron_masses": {"300 K": [2.0, 2.0, 2.1, 2.5], "600 K": [2.3, 2.3, 2.3, 2.5], "900 K": [2.3, 2.3, 2.3, 2.4]}, "highest_power_factor_over_relaxation_time_1e10_W_per_m_K2_s": {"300 K": 8.4, "600 K": 24, "900 K": 38}, "doping_at_that_power_factor_per_cm3": {"300 K": 4e+20, "600 K": 9e+20, "900 K": 1e+21}, "seebeck_coefficient_at_that_power_factor_microvolt_per_K": {"300 K": -111, "600 K": -138, "900 K": -166}, "gap_of_these_bands_eV": 5.13}, "ground_state": {"method": "r²SCAN", "program": "dft", "energy_above_hull_meV_per_atom": 0, "magnetic_order": "none"}, "notes_on_the_results": {"notes": ["The bands are r²SCAN's, corrected by a fit to HSE06's own levels at 36 k-points. Near the edges the fit misses a point that is left out of it by about 4 meV, on average.", "The bands have a gap of 5.13 eV, against a gap of 4.06 eV in r²SCAN with spin–orbit coupling.", "Within 0.3 eV of their bottom, the conduction bands have minima at Γ (one valley), at the zone-boundary point k = (0, 0, 0.5) (one valley, 0.16 eV higher) and at Γ (one valley, 0.17 eV higher). Here k is in the reciprocal axes of the conventional cell. Valleys with a barrier of under 15 meV between them count as one. Where two bands cross, the interpolation can make the crossing look like a valley.", "The sums count the calculated bands' states within 1.2 eV of the band edges, with BoltzTraP2's limit on the Fermi function's argument (fd._FD_XMAX) set to 60. For the second set, our script finds the mean squared velocity at each energy in bins of 0.005 meV, on up to eight randomly shifted k-meshes.", "BoltzTraP2 interpolated the bands from 252 k-points that symmetry leaves distinct, and misses further points near the edges by about 2 meV. The crystal's lattice planes lie up to 11.1 Å apart, so each k-point near a band edge was put on a line of 12 across the zone, at right angles to those planes. As a check, the sums were repeated with lines of half as many, and with a Fourier series that is smoother from one line to the next, each time with other random shifts. That changes the given tables of Seebeck coefficients and conductivities by 5% or less, with a coefficient's size taken as at least 86 μV/K and at most 500. Any that it changes by over 5%, or doesn't give, is null, as is an axis's coefficient wherever its conductivity is. So is any mass or power factor that rests on one, or itself changes by over 10%, or whose best doping isn't settled.", "The values without an axis are for grains of all orientations side by side. It can conduct under 5% as well along c as it does at best, so the coefficient there is of little use.", "The highest power factor is sought among the dopings of 10¹⁷ to 10²¹ per cm³ that give the coefficient the carriers' own sign, and leave the Fermi level within 0.5 eV of the gap. At 900 K it is still rising at one of those limits."]}, "run_times": {"this_property": ["r²SCAN+SOC single point with band energies, 9 runs (36 atoms, 24 k-points): from 26 s (bands at 6 k-points) to 2.1 min (bands at 50 k-points) on 16 vCPUs, summing to 10 min.", "Gaussian-process model of a hybrid's correction to the bands, 3 runs: 1 to 2 s each on 4 vCPUs (Intel Xeon), summing to 5 s.", "HSE06+SOC single point with band energies, 5 runs (36 atoms, 12 k-points, bands at 6 k-points, light settings): 2.2 to 3.3 min each on 32 vCPUs (AMD EPYC), summing to 14 min.", "BoltzTraP2, band interpolation and Boltzmann transport, 3 runs (36 atoms, 34 bands): from 81 s to 93 s (both of those: 252 irreducible k-points) on 4 vCPUs (AMD EPYC), summing to 4.3 min.", "BoltzTraP2, band interpolation and search for valleys (36 atoms, 34 bands, 108 irreducible k-points): 5 s on 4 vCPUs (AMD EPYC).", "Together these used 10 vCPU-hours."]}}